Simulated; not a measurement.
{"formula": "Ba4CaF10", "space_group": "I4/m", "property": "Seebeck coefficient against doping and temperature", "of": {"carriers": "electrons"}, "method": {"name": "Boltzmann equation at a constant relaxation time, on r²SCAN's bands with spin–orbit coupling", "program": "The DFT code and BoltzTraP2 26.3.1", "known_error": "In our only tests with gaps over 1 eV in r²SCAN, on three oxides and TiCoSb, whose gaps reach 2.2 eV, it fell short of all 14 measured coefficients, typically by a third."}, "notes": ["BoltzTraP2 interpolated the bands from 64 k-points that symmetry leaves distinct, and misses further points near the edges by about 3 meV.", "Each mass is that of one parabolic band with as many electrons and the same conductivity or Seebeck coefficient.", "The values without an axis are for grains of all orientations side by side.", "While one sign of carrier conducts, the coefficient depends on how the relaxation time changes with energy, and not on its length. The second set of values has scattering in proportion to the density of states, which in doped crystals missed measurements by more, nearly always falling short, and sometimes had the wrong sign.", "Doping only moves the Fermi level in the static crystal's bands, which is crude at 10²¹ per cm³. Phonon drag and polarons are left out, and whether the crystal can be so doped or so heated isn't calculated.", "The remaining notes are on the crystal's structure and ground state.", "The gap of a halide in r²SCAN is typically 25 to 35% too narrow, by our tests."], "structure": {"cell": {"a": 9.548, "c": 6.061}, "sites": [["Ba", "8h", 0.2044, 0.3981, 0], ["Ca", "2a", 0, 0, 0], ["F", "4d", 0, 0.5, 0.25], ["F", "16i", 0.0938, 0.1874, 0.2326]], "relaxed_in": "r²SCAN", "starting_structure": "a calculated one from the Alexandria database"}, "values": {"net_doping_per_cm3": [1e+18, 1e+19, 1e+20, 1e+21], "seebeck_coefficient_microvolt_per_K": {"300 K": [-416, -225, -83, -38], "600 K": [-530, -335, -168, -70], "900 K": [-616, -420, -237, -104]}, "seebeck_coefficient_with_scattering_by_density_of_states_microvolt_per_K": {"300 K": [-363, -176, -26, 28], "600 K": [-452, -256, -74, 32], "900 K": [-517, -320, -130, 10]}, "seebeck_coefficient_by_axis_microvolt_per_K": {"a": {"300 K": [-415, -224, -77, -1], "600 K": [-516, -321, -147, -17], "900 K": [-585, -388, -201, -49]}, "c": {"300 K": [-418, -227, -92, -67], "600 K": [-552, -359, -200, -107], "900 K": [-656, -460, -279, -138]}}, "conductivity_over_relaxation_time_1e18_per_ohm_m_s": {"300 K": [0.05, 0.5, 4.5, 19], "600 K": [0.041, 0.41, 3.5, 17], "900 K": [0.029, 0.28, 2.6, 15]}, "conductivity_over_relaxation_time_by_axis_1e18_per_ohm_m_s": {"a": {"300 K": [0.049, 0.49, 4.3, 13], "600 K": [0.039, 0.38, 3.1, 10], "900 K": [0.024, 0.24, 2.1, 8.5]}, "c": {"300 K": [0.053, 0.52, 4.9, 32], "600 K": [0.047, 0.46, 4.2, 30], "900 K": [0.038, 0.38, 3.6, 28]}}, "fermi_level_above_the_conduction_band_bottom_eV": {"300 K": [-0.06, 0.01, 0.13, 0.3], "600 K": [-0.18, -0.06, 0.08, 0.28], "900 K": [-0.35, -0.17, 0.02, 0.25]}, "conductivity_mass_in_electron_masses": {"300 K": [0.56, 0.57, 0.62, 1.5], "600 K": [0.68, 0.69, 0.81, 1.7], "900 K": [0.98, 0.99, 1.1, 1.9]}, "seebeck_mass_in_electron_masses": {"300 K": [0.55, 0.55, 0.62, 1.3], "600 K": [0.66, 0.67, 0.78, 1.2], "900 K": [0.86, 0.87, 0.95, 1.3]}, "highest_power_factor_over_relaxation_time_1e10_W_per_m_K2_s": {"300 K": 4.1, "600 K": 11, "900 K": 18}, "doping_at_that_power_factor_per_cm3": {"300 K": 4e+20, "600 K": 3e+20, "900 K": 4e+20}, "seebeck_coefficient_at_that_power_factor_microvolt_per_K": {"300 K": -59, "600 K": -115, "900 K": -147}, "with_a_coefficient_of_at_least_100_microvolt_per_K": {"highest_power_factor_over_relaxation_time_1e10_W_per_m_K2_s": {"300 K": 3.1}, "doping_at_that_power_factor_per_cm3": {"300 K": 4e+19}, "seebeck_coefficient_at_that_power_factor_microvolt_per_K": {"300 K": -120}}, "gap_of_these_bands_eV": 7.33}, "ground_state": {"method": "r²SCAN", "program": "dft", "energy_above_hull_meV_per_atom": 31, "magnetic_order": "none"}, "notes_on_the_results": {"notes": ["The bands have a gap of 7.33 eV, against a gap of 7.34 eV without spin–orbit coupling.", "Within 0.3 eV of their bottom, the conduction bands have minima at Γ (one valley) and at the zone-boundary point k = (1, 0, 0) (one valley, 0.19 eV higher). Here k is in the reciprocal axes of the conventional cell. Valleys with a barrier of under 15 meV between them count as one.", "The highest power factor is sought among the dopings of 10¹⁷ to 10²¹ per cm³ that give the coefficient the carriers' own sign, and leave the Fermi level within 0.5 eV of the gap. At 300 K its coefficient is under 100 μV/K in size, so the carriers' own conduction of heat would leave a poor thermoelectric."]}, "run_times": {"this_property": ["r²SCAN+SOC single point with band energies, 3 runs (15 atoms, 32 k-points): from 16 s (bands at 15 k-points) to 41 s (bands at 61 k-points) on 16 vCPUs (Intel Xeon), summing to 75 s.", "BoltzTraP2, band interpolation and Boltzmann transport (15 atoms, 30 bands, 64 irreducible k-points): 7 s on 4 vCPUs (AMD EPYC).", "BoltzTraP2, band interpolation and search for valleys (15 atoms, 30 bands, 64 irreducible k-points): 3 s on 4 vCPUs (AMD EPYC).", "Together these used 21 vCPU-minutes."]}}